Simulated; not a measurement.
{"formula": "Ca3HoSb3", "space_group": "Cc", "property": "electric field gradients and quadrupole couplings", "method": {"name": "r²SCAN+rVV10", "program": "our DFT code", "known_error": "In our tests on 74 crystals, 83 quadrupole couplings of various elements lay typically 10% from the measured ones, and within 25% four times in five, though small ones can be far off."}, "notes": ["The gradients are for atoms at rest. Vzz is the tensor's principal value of largest size. A coupling is the size of eQVzz/h, for the isotope's tabulated quadrupole moment Q (Stone, IAEA, INDC(NDS)-0833, 2021). A site's number counts its element's sites in the structure's order.", "Spin–orbit coupling is left out, which can move the gradients at and beside Sb. In our tests it moved some heavy elements' by next to nothing, and Bi's in Bi₂Se₃ by over half.", "Any hyperfine field from the 4f moments of Ho is left out.", "The remaining notes are on the crystal's structure and ground state.", "Ho is calculated as trivalent, with its 4f electrons held in the core, so their moment and levels are left out. Its PAW file is pslibrary's, regenerated with an added f projector that was set by agreement with VASP.", "Without spin–orbit coupling, a narrow gap in r²SCAN+rVV10 of a compound of Sb, Te, Hg or Tl can be too wide as well as too narrow.", "With spin–orbit coupling a gap in r²SCAN+rVV10 is usually too narrow, so it needn't be nearer the real one than the gap without.", "The ground state's values with spin–orbit coupling are our DFT code's without it, plus the changes that VASP finds in r²SCAN, since our DFT code can't add it with our PAW files that hold 4f electrons in the core."], "caution": "Some of these results are doubtful; see the notes after them.", "structure": {"cell": {"a": 9.353, "b": 13.131, "c": 8.121, "beta": 125.07}, "sites": [["Ca", "4a", 0, 0.0005, 0], ["Ca", "4a", 0.1, 0.2481, 0.2121], ["Ca", "4a", 0.3141, 0.1791, 0.847], ["Ho", "4a", 0.0682, 0.4264, 0.8522], ["Sb", "4a", 0.2408, 0.3811, 0.603], ["Sb", "4a", 0.3188, 0.06, 0.483], ["Sb", "4a", 0.4268, 0.31, 0.2226]], "relaxed_in": "r²SCAN+rVV10", "starting_structure": "a guess, made by putting other elements into another crystal's structure, and relaxing or resizing it with learned potentials"}, "values": {"sites": {"Ca1": {"Vzz_1e21_V_per_m2": -0.57, "asymmetry": 0.85, "isotope": "43Ca", "quadrupole_coupling_size_MHz": 0.558, "highest_NQR_line_MHz": 0.11}, "Ca2": {"Vzz_1e21_V_per_m2": 0.7, "asymmetry": 0.56, "isotope": "43Ca", "quadrupole_coupling_size_MHz": 0.688, "highest_NQR_line_MHz": 0.143}, "Ca3": {"Vzz_1e21_V_per_m2": -0.66, "asymmetry": 0.96, "isotope": "43Ca", "quadrupole_coupling_size_MHz": 0.648, "highest_NQR_line_MHz": 0.125}, "Ho": {"Vzz_1e21_V_per_m2": null}, "Sb1": {"Vzz_1e21_V_per_m2": 6.81, "asymmetry": 0.37, "Vzz_axis": "at 87° to its shortest bond (to Ho)", "isotope": "121Sb", "quadrupole_coupling_size_MHz": 89.4, "highest_NQR_line_MHz": 26.1}, "Sb2": {"Vzz_1e21_V_per_m2": 5.59, "asymmetry": 0.08, "Vzz_axis": "at 82° to its shortest bond (to Ho)", "isotope": "121Sb", "quadrupole_coupling_size_MHz": 73.4, "highest_NQR_line_MHz": 22.0}, "Sb3": {"Vzz_1e21_V_per_m2": 7.68, "asymmetry": 0.05, "Vzz_axis": "at 83° to its shortest bond (to Ca)", "isotope": "121Sb", "quadrupole_coupling_size_MHz": 101, "highest_NQR_line_MHz": 30.2}}}, "ground_state": {"method": "r²SCAN+rVV10", "program": "our DFT code", "energy_above_hull_meV_per_atom": 0, "magnetic_order_without_4f_moments": "none"}, "notes_on_the_results": {"notes": ["In 10²¹ V/m², Vzz comes out as −3.1 (asymmetry 0.50) at Ho. That isn't given as a value, since the 4f electrons are frozen as a round shell, which leaves out their own gradient.", "By Löwdin's projections, Sb1's p orbital along the axis of Vzz holds 1.36 electrons, and the two across it 1.40 each on average; Sb2's p orbital along the axis of Vzz holds 1.38 electrons, and the two across it 1.39 each on average; Sb3's p orbital along the axis of Vzz holds 1.35 electrons, and the two across it 1.41 each on average. These counts move charge from anions to cations, so they compare only between sites with like neighbours, and to about 0.03 electron. In our tests an imbalance of under 0.2 electron followed the gradient poorly.", "Where the asymmetry is near 1, Vzz's sign and axis say little.", "The remaining notes are on the crystal's structure and ground state.", "The ground state's band edges weren't searched for again with spin–orbit coupling, so its gap with that may be too wide."]}, "run_times": {"this_property": ["Our DFT code, r²SCAN+rVV10 single point with electric field gradients (14 atoms, 96 k-points): 26 s on 16 vCPUs (Intel Xeon).", "Our DFT code, r²SCAN+rVV10 single point (14 atoms, 96 k-points): 46 s on 16 vCPUs (Intel Xeon).", "Together these used 19 vCPU-minutes."]}}